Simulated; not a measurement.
{"formula": "Ca4Ta2O9", "space_group": "P-3c1", "property": "vacancy", "of": {"defect": "Ta vacancy", "charge": 0}, "method": {"name": "r²SCAN supercell, relaxed in a fixed cell", "program": "dft", "known_error": "In 25 pure metals the vacancy's energy was 0.3 eV from the measured one on average and up to 1.1 eV off, and five vacancies other than O's in compounds with a gap were 0.2 to 1.1 eV too low; no alloy or metallic compound was checked, and of magnetic compounds only two oxides, whose O vacancies were 0.3 and 0.9 eV too high."}, "notes": ["It is in a supercell of 120 atoms that repeats every 11.2 Å.", "In the compound the chemical potential of Ta is at most its element's, and wherever it is lower, the vacancy costs less by as much.", "Only the neutral defect was calculated, though in a crystal with a gap a charged one may cost less.", "The values leave out spin–orbit coupling.", "The remaining notes are on the crystal's structure and ground state.", "In a wide-gap oxide of Ti, V, Nb, Ta, Mo or W, the gap in r²SCAN is typically 0 to 15% below the measured edge of absorption, by our tests."], "caution": "Some of these results are doubtful; see the notes after them.", "structure": {"cell": {"a": 5.624, "c": 14.736}, "sites": [["Ca", "4d", "1/3", "2/3", 0.0245], ["Ca", "4d", "1/3", "2/3", 0.3051], ["Ta", "4c", 0, 0, 0.1464], ["O", "6f", 0.2617, 0, 0.25], ["O", "12g", 0.0403, 0.3233, 0.911]], "relaxed_in": "r²SCAN", "starting_structure": "a calculated one from the Materials Project"}, "values": {"formation_energy_with_its_atom_put_in_its_element_eV": 16.13, "the_same_with_no_atom_moved_eV": 19.72, "element_as": "bcc Ta (space group Im-3m)", "change_of_net_moment_muB": 1.0}, "ground_state": {"method": "r²SCAN", "program": "dft", "energy_above_hull_meV_per_atom": 16, "magnetic_order": "none"}, "notes_on_the_results": {"notes": ["Relaxing moves the nearest atoms: 6 O by between 1.10 Å inwards and 0.72 Å outwards. That counts only the distance from the site, and the whole move is up to 2.00 Å. The distances that shorten by 0.4 Å or more, to under 3.6 Å, are 2 O–O from 2.97 to 1.35 Å, 1 Ca–O from 3.93 to 2.70 Å, 2 Ca–O from 3.62 to 3.09 Å, 2 Ca–O from 3.66 to 3.22 Å, 1 Ca–O from 3.93 to 3.21 Å, 2 Ca–O from 4.97 to 3.36 Å and 9 more, which may include new bonds.", "The crystal's gap in r²SCAN is 5.09 eV, and the vacancy leaves 8.0 electrons in it, about 0.5 eV above the valence band, and 1.0 empty states in it, about 1.3 eV above the valence band, and 2.0 empty states in it, about 4.5 eV above the valence band. Further empty levels lie down to about 0.1 eV under the conduction band, and further filled levels lie up to about 0.2 eV above the valence band.", "Many real oxides, nitrides and halides trap a hole on one or two anions beside a cation's vacancy, and a functional without exact exchange tends to spread it. So such a vacancy's empty levels may lie much deeper in the gap, and nothing here shows that it is a shallow acceptor.", "A learned potential (PET-OMat) gave DFT its first guess. It also pushed the atoms around this vacancy to look for other minima, and the lowest that it reached in that way led DFT to the form that counts. Such a search can miss a still lower one. Eight further starting structures for DFT had a new bond or two between the vacancy's anions, or one anion moved into the empty site. Those gave no clearly lower form. Also relaxed: the same site from a starting structure with bonded anions, 0.43 eV higher (its largest move is O's 1.79 Å, its shortest new contact is O–O at 1.43 Å and its highest filled level lies about 0.8 eV above the valence band); the same site from a starting structure with an anion in the empty site, 0.64 eV higher (its largest move is O's 2.30 Å, its shortest new contact is O–O at 1.41 Å and its highest filled level lies about 1.2 eV above the valence band); the same site from a starting structure with bonded anions, 1.61 eV higher (its largest move is O's 0.81 Å, its shortest new contact is O–O at 1.48 Å and its highest filled level lies about 0.4 eV above the valence band); the same site from the undistorted crystal, 1.98 eV higher; the same site from a starting structure with bonded anions, 2.00 eV higher; the same site from a starting structure with bonded anions, 2.49 eV higher.", "The remaining notes are on the crystal's structure and ground state.", "The crystal lies 16 meV per atom above another structure of this formula, one from the Materials Project in space group P2_1/c."]}, "run_times": {"this_property": ["The learned potential PET-OMat, relaxations of a supercell with a vacancy (119 atoms, 1 defect position): 99 s on 16 vCPUs (Intel Xeon).", "r²SCAN relaxation in a fixed cell, 7 runs (9 k-points): from 1.8 min (119 atoms, 12 steps) to 6.6 min (119 atoms, spin-polarised, 9 steps) on 16 vCPUs, summing to 28 min.", "r²SCAN single point, 8 runs (119 atoms, spin-polarised): from 68 s (9 k-points) to 8.7 min (18 k-points) on 16 vCPUs, summing to 32 min.", "r²SCAN single point (30 atoms, 72 k-points): 26 s on 4 vCPUs (Intel Xeon Platinum 8488C).", "r²SCAN single point, 11 runs (119 atoms, 9 k-points, spin-polarised): 90 s to 3.5 min each on 16 vCPUs, summing to 31 min.", "r²SCAN single point, 3 runs (119 atoms, 9 k-points, spin-polarised): 6 to 7 s each on one H100 GPU, summing to 19 s.", "r²SCAN relaxation in a fixed cell, 13 runs (119 atoms, 9 k-points): from 90 s (8 steps) to 8.0 min (spin-polarised, 9 steps) on 16 vCPUs, summing to 65 min.", "r²SCAN relaxation in a fixed cell (119 atoms, 9 k-points, spin-polarised, 12 steps): 16 s on one H100 GPU.", "Together these used 42 vCPU-hours and 35 s of an H100.", "Its runs, timed or not, include those on the perfect crystal, but not any shared ones behind its element's energy."]}}